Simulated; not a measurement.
{"material": "amorphous SiO₂/largely crystalline HfO₂ with an oxide layer of Ca", "family": "dipole layers between amorphous silica and largely crystalline hafnia", "design": {"dopant": "Ca", "codopant": null, "share": 50}, "added_cations_1e14_per_cm2": {"Ca": 7.26}, "method": "Learned potentials made this structure. NEP89 quenched the two films, and PET-MAD relaxed them, and then, with every mass set to 25 u, melted the middle of the stack at 5000 K, held it at 3200 K for 4.5 ps, cooled it to 1400 K in 9 ps and then to 100 K, and relaxed it. r²SCAN at 500 eV (PAW, Γ point, dipole correction) then relaxed it for up to 12 steps, towards 0.12 eV/Å. Atoms tagged 0 stayed where the potentials put them, and those tagged 2 moved as one body. The undoped stacks' and crystalline oxides' values were calculated beforehand in the DFT code, with the same PAW files. A threshold shift is the vacuum step of a blank, which is the same stack with a layer of HfO₂, less this stack's.", "check_against_measurements": "This method missed its check: for six elements, differences between mean shifts were 0.32 V off, where 0.25 was allowed and predicting no change gives 0.44. That supports a large change's direction, and not its size. The other quantities are unchecked. No measured shift was compared for Ca.", "limits": "There is no silicon channel, gate metal or fixed charge, and the layer was put at the interface by hand. The potentials have no explicit long-range electrostatics. PET-MAD's energies favour large dipoles more than r²SCAN's do, so it probably exaggerates differences between layers. The slab's free faces can set its gap. The melt's height is fixed by an assumed volume for each oxide, which the added thickness mostly repeats.", "note": "This is one small glass. Its step scatters from glass to glass by 0.6 to 1.2 V, depending on the layer, so only the mean of many is a prediction. A state's shares are as the DFT code divides it among the atoms, and another division would give other shares.", "zero_of_the_shifts": "The blank only adds HfO₂ to HfO₂, which should shift nothing, yet its vacuum step lies 0.26 ± 0.05 V from that of the stack with no layer, for an unknown cause. So the zero of these shifts is unsure by about that much, and those from the blank were mostly more negative than the measured ones.", "threshold_shift_of_all_cells_V": {"mean": -0.842, "standard_error": 0.079, "cells": 128, "mean_from_the_stack_with_no_layer": -0.578}, "r2SCAN": {"vacuum_step_hafnia_less_silica_eV": -0.829, "slab_gap_eV": 4.414, "highest_filled_state_shares": {"O": 0.95, "Si": 0.0, "Hf": 0.05, "Ca": 0.0}, "lowest_empty_state_shares": {"O": 0.58, "Si": 0.07, "Hf": 0.18, "Ca": 0.17}, "threshold_shift_V": -0.137, "largest_force_left_eV_per_angstrom": 0.348, "dopants": {"Ca": {"effective_coordination_number": 4.34, "oxygen_bond_angstrom": 2.319, "share_of_its_oxygens_on_Si": 0.58, "share_of_its_oxygens_on_Hf": 0.62}}, "Si_O_Si_bridges": 40, "oxygens_on_one_Si": 16, "O_O_bonds": 0}, "HSE06_on_that_structure": {"vacuum_step_hafnia_less_silica_eV": -0.911, "slab_gap_eV": 5.459}, "structure_from_the_learned_potentials": {"cell_angstrom": [10.5, 10.5, 29.0], "elements": "O Si Si Si O O O Si O O O O O O O Si O O Si Si O O Si O O Si O O Si O Si O Si O Si O O O Si O O O O O Si Si O O O Si O O O O Si O O Si O O O O O Si O Si O Si Si Si O O O O Hf O O O Hf Hf O Hf O Hf Hf O O Hf O O O O Hf O O O O Hf Hf O O O Hf O O Hf O O O O Hf O Hf Hf O O Hf Hf Hf O O O O O O O O O Hf O O Hf Hf Hf Hf O O O O Hf O O O O O O Ca O Ca O O O Ca Ca Ca Ca Ca Ca O O", "tags": "0001010110010101001110110111000101111000000100001001010101111010110001011212121111122222121211121222222211212221121212112122121111212212112221111111111111111111", "positions_angstrom": [[7.743, 0.365, 5.782], [9.655, 6.299, 8.4], [7.18, 1.645, 6.657], [7.126, 8.516, 13.079], [1.966, 5.513, 5.984], [2.886, 4.051, 9.92], [10.245, 7.582, 7.616], [1.691, 9.107, 10.515], [1.355, 0.104, 11.095], [6.762, 8.245, 5.587], [7.498, 1.3, 8.235], [9.526, 1.498, 10.564], [8.402, 5.485, 7.75], [7.071, 0.402, 15.796], [0.429, 5.288, 8.322], [0.449, 0.987, 16.55], [3.124, 0.401, 7.008], [3.268, 7.054, 7.746], [10.015, 7.808, 12.313], [2.442, 3.628, 11.424], [3.632, 2.829, 12.197], [9.973, 4.476, 6.03], [5.662, 6.628, 11.251], [5.506, 1.944, 14.262], [5.882, 6.712, 7.575], [8.532, 5.569, 11.063], [6.38, 8.002, 11.723], [7.146, 10.152, 10.322], [1.796, 0.036, 7.878], [5.55, 1.588, 6.457], [4.544, 6.226, 8.333], [0.251, 8.312, 10.911], [3.195, 3.532, 8.425], [9.057, 6.516, 9.868], [10.162, 2.85, 14.384], [9.653, 4.321, 14.816], [1.267, 3.032, 14.348], [1.057, 1.199, 8.773], [6.973, 10.341, 8.784], [4.412, 6.795, 5.448], [4.245, 4.676, 7.95], [9.366, 8.758, 5.596], [4.045, 2.17, 8.533], [4.607, 6.11, 12.339], [7.913, 9.271, 6.176], [8.308, 4.665, 6.353], [7.144, 5.593, 5.549], [2.264, 9.379, 8.924], [1.974, 4.991, 12.19], [2.872, 6.86, 6.168], [5.365, 10.351, 8.426], [4.864, 6.626, 9.86], [7.734, 9.245, 7.825], [2.823, 8.357, 11.379], [6.051, 6.814, 5.963], [1.186, 2.652, 11.146], [7.751, 3.126, 6.327], [8.731, 2.535, 11.565], [9.13, 6.405, 12.316], [1.788, 0.375, 15.867], [8.79, 8.822, 12.916], [1.903, 3.441, 7.413], [6.395, 10.004, 13.401], [0.908, 4.65, 6.89], [9.044, 4.062, 11.024], [5.872, 0.396, 14.762], [0.64, 10.018, 6.907], [0.274, 8.526, 6.416], [4.538, 0.976, 7.575], [0.629, 1.371, 10.35], [1.712, 7.989, 5.778], [9.404, 2.35, 13.038], [5.966, 2.309, 17.8], [2.263, 5.744, 21.731], [10.338, 2.367, 19.415], [10.236, 2.249, 21.524], [4.988, 9.677, 17.865], [2.264, 9.244, 21.734], [4.983, 2.204, 19.544], [5.089, 5.63, 19.232], [9.904, 1.532, 15.414], [0.382, 5.682, 19.049], [8.754, 9.08, 19.238], [3.729, 9.243, 23.131], [6.394, 0.5, 22.029], [7.509, 2.251, 21.732], [4.981, 5.749, 21.547], [6.394, 7.498, 22.03], [0.707, 0.568, 19.914], [5.024, 0.497, 23.504], [7.464, 3.695, 16.346], [7.84, 4.0, 23.548], [7.844, 7.453, 18.476], [6.326, 3.879, 19.907], [0.856, 2.215, 17.576], [7.506, 9.25, 21.734], [1.476, 5.099, 17.435], [3.729, 2.243, 23.131], [8.986, 2.248, 23.112], [10.278, 7.499, 23.479], [7.838, 0.501, 23.547], [10.234, 5.748, 21.524], [3.728, 5.743, 23.129], [4.981, 9.249, 21.548], [5.777, 4.798, 14.663], [0.205, 9.287, 19.201], [2.581, 7.493, 23.548], [5.968, 0.517, 19.97], [2.581, 3.993, 23.547], [5.024, 7.495, 23.504], [1.149, 0.494, 22.012], [6.945, 7.54, 14.323], [2.647, 6.78, 12.689], [1.149, 3.993, 22.009], [3.318, 1.607, 18.658], [2.581, 0.493, 23.552], [5.495, 3.325, 15.968], [8.986, 5.747, 23.112], [2.74, 3.574, 17.843], [1.214, 3.871, 19.813], [10.28, 3.995, 23.48], [9.624, 6.723, 17.922], [10.277, 0.498, 23.48], [5.024, 3.997, 23.505], [6.143, 7.53, 19.84], [4.982, 2.25, 21.548], [3.571, 2.42, 16.272], [0.953, 7.496, 19.856], [4.236, 8.844, 19.444], [3.78, 7.049, 18.86], [2.264, 2.242, 21.733], [7.627, 3.641, 18.292], [1.148, 7.494, 22.009], [8.985, 9.248, 23.112], [3.423, 0.264, 17.121], [7.508, 5.749, 21.732], [9.355, 4.29, 19.078], [4.404, 4.753, 17.111], [7.839, 7.498, 23.546], [6.394, 3.999, 22.03], [10.234, 9.248, 21.524], [8.569, 1.874, 18.7], [3.819, 4.026, 19.475], [4.415, 10.364, 15.263], [10.218, 10.222, 17.288], [2.978, 6.617, 14.58], [1.19, 5.27, 15.106], [7.45, 8.36, 16.888], [5.62, 3.86, 12.634], [0.714, 7.492, 13.347], [6.884, 5.503, 11.203], [7.135, 2.388, 11.673], [7.201, 0.114, 18.09], [5.76, 0.693, 11.46], [8.755, 9.531, 15.485], [4.898, 6.675, 15.595], [7.904, 5.563, 15.183], [2.945, 1.643, 14.168], [6.798, 5.668, 18.066], [2.487, 9.52, 18.496]]}, "structure_after_r2SCAN": {"cell_angstrom": [10.5, 10.5, 29.0], "elements": "O Si Si Si O O O Si O O O O O O O Si O O Si Si O O Si O O Si O O Si O Si O Si O Si O O O Si O O O O O Si Si O O O Si O O O O Si O O Si O O O O O Si O Si O Si Si Si O O O O Hf O O O Hf Hf O Hf O Hf Hf O O Hf O O O O Hf O O O O Hf Hf O O O Hf O O Hf O O O O Hf O Hf Hf O O Hf Hf Hf O O O O O O O O O Hf O O Hf Hf Hf Hf O O O O Hf O O O O O O Ca O Ca O O O Ca Ca Ca Ca Ca Ca O O", "tags": "0001010110010101001110110111000101111000000100001001010101111010110001011212121111122222121211121222222211212221121212112122121111212212112221111111111111111111", "positions_angstrom": [[7.743, 0.365, 5.782], [9.655, 6.299, 8.4], [7.18, 1.645, 6.657], [7.323, 8.637, 12.676], [1.966, 5.513, 5.984], [2.884, 4.041, 9.917], [10.245, 7.582, 7.616], [1.784, 9.079, 10.494], [1.347, 0.032, 11.097], [6.762, 8.245, 5.587], [7.498, 1.3, 8.235], [9.598, 1.521, 10.594], [8.402, 5.485, 7.75], [7.396, -0.069, 15.52], [0.429, 5.288, 8.322], [0.745, 0.596, 16.335], [3.124, 0.401, 7.008], [3.268, 7.054, 7.746], [10.155, 7.791, 12.153], [2.582, 3.563, 11.444], [3.856, 2.756, 12.079], [9.973, 4.476, 6.03], [5.765, 6.652, 11.202], [5.758, 1.779, 14.233], [5.882, 6.712, 7.575], [8.603, 5.57, 11.05], [6.578, 8.027, 11.364], [7.164, 10.254, 10.322], [1.796, 0.036, 7.878], [5.55, 1.588, 6.457], [4.544, 6.226, 8.333], [0.428, 8.148, 10.744], [3.195, 3.532, 8.425], [9.028, 6.554, 9.844], [10.441, 2.716, 14.353], [10.083, 4.182, 14.969], [1.547, 2.811, 14.139], [1.057, 1.199, 8.773], [6.973, 10.341, 8.784], [4.412, 6.795, 5.448], [4.245, 4.676, 7.95], [9.366, 8.758, 5.596], [4.045, 2.17, 8.533], [4.797, 6.323, 12.443], [7.913, 9.271, 6.176], [8.308, 4.665, 6.353], [7.144, 5.593, 5.549], [2.264, 9.379, 8.924], [2.231, 4.94, 12.263], [2.872, 6.86, 6.168], [5.365, 10.351, 8.426], [4.853, 6.503, 9.886], [7.734, 9.245, 7.825], [2.944, 8.404, 11.379], [6.051, 6.814, 5.963], [1.33, 2.571, 11.192], [7.751, 3.126, 6.327], [8.835, 2.584, 11.576], [9.304, 6.377, 12.267], [2.115, 0.041, 15.656], [8.975, 8.895, 12.546], [1.903, 3.441, 7.413], [6.532, 10.052, 13.051], [0.908, 4.65, 6.89], [9.164, 4.085, 10.96], [6.157, 0.198, 14.561], [0.64, 10.018, 6.907], [0.274, 8.526, 6.416], [4.538, 0.976, 7.575], [0.687, 1.342, 10.375], [1.712, 7.989, 5.778], [9.503, 2.443, 13.046], [6.282, 1.862, 17.578], [2.646, 5.193, 21.549], [10.632, 1.827, 19.251], [10.619, 1.698, 21.343], [5.315, 9.081, 17.57], [2.647, 8.694, 21.552], [5.353, 1.68, 19.358], [5.384, 5.101, 19.114], [10.238, 1.312, 15.264], [0.666, 5.161, 18.965], [9.097, 8.616, 18.88], [4.112, 8.692, 22.95], [6.777, -0.051, 21.848], [7.892, 1.7, 21.55], [5.364, 5.198, 21.366], [6.777, 6.947, 21.848], [1.044, 0.022, 19.72], [5.407, -0.054, 23.322], [7.723, 3.357, 16.156], [8.222, 3.449, 23.366], [8.163, 6.95, 18.241], [6.698, 3.324, 19.738], [1.18, 1.735, 17.456], [7.889, 8.699, 21.553], [1.828, 4.656, 17.399], [4.112, 1.692, 22.95], [9.369, 1.698, 22.93], [10.661, 6.948, 23.297], [8.221, -0.05, 23.365], [10.618, 5.197, 21.343], [4.111, 5.192, 22.948], [5.364, 8.698, 21.366], [5.965, 4.756, 14.705], [0.581, 8.78, 18.936], [2.964, 6.942, 23.366], [6.267, -0.08, 19.74], [2.964, 3.443, 23.366], [5.408, 6.944, 23.323], [1.532, -0.057, 21.831], [7.168, 7.647, 13.92], [2.713, 6.824, 12.693], [1.532, 3.442, 21.828], [3.7, 1.05, 18.458], [2.964, -0.058, 23.371], [5.714, 3.149, 15.914], [9.369, 5.196, 22.93], [3.017, 3.091, 17.851], [1.56, 3.315, 19.647], [10.662, 3.444, 23.298], [9.907, 6.128, 17.785], [10.66, -0.053, 23.298], [5.408, 3.446, 23.324], [6.512, 7.095, 19.629], [5.365, 1.699, 21.367], [3.807, 2.203, 16.135], [1.24, 6.994, 19.676], [4.682, 8.364, 19.303], [4.059, 6.565, 19.048], [2.647, 1.691, 21.552], [7.97, 3.157, 18.101], [1.532, 6.944, 21.828], [9.368, 8.697, 22.93], [3.715, -0.273, 16.945], [7.891, 5.198, 21.551], [9.676, 3.729, 18.997], [4.681, 4.358, 17.233], [8.222, 6.947, 23.365], [6.777, 3.448, 21.849], [10.617, 8.697, 21.343], [8.889, 1.356, 18.475], [4.168, 3.439, 19.468], [4.736, 10.045, 15.042], [10.53, 9.779, 16.987], [3.139, 6.691, 14.548], [1.707, 4.922, 15.154], [7.815, 7.514, 16.458], [5.756, 3.923, 12.658], [0.812, 7.61, 13.257], [6.958, 5.485, 11.226], [7.239, 2.497, 11.677], [7.528, -0.324, 17.825], [5.753, 0.937, 11.343], [9.013, 8.975, 15.18], [5.315, 6.951, 15.022], [8.212, 5.346, 15.253], [3.212, 1.4, 14.096], [7.166, 5.145, 18.024], [2.799, 8.983, 18.244]]}, "run_times": ["melt and quench of 2 cells with the learned potential PET-MAD, 64 runs (160 atoms): 2,224 to 5,007 s each on 4 vCPUs (AMD EPYC, Intel Xeon).", "r²SCAN relaxation, 128 runs (160 atoms): 94 to 841 s each on 16 vCPUs (AMD EPYC, Intel Xeon).", "HSE06 single point, 4 runs (160 atoms): 440 to 697 s each on 16 vCPUs (AMD EPYC, Intel Xeon)."]}